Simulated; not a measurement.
{"formula": "BiPO4", "space_group": "P3_121", "property": "Pockels effect", "method": {"name": "r²SCAN perturbation theory for χ⁽²⁾, the Raman tensors, the Born charges and the vibrations at Γ, in a clamped cell at 0 K and at low optical frequency", "program": "The DFT code, with our own scripts for combining those by Veithen, Gonze and Ghosez's formula", "known_error": "In our tests on ten bulk crystals with gaps over 1.5 eV in r²SCAN, a main entry was typically 16% from the measured one and 0.6 to 1.3 times it, but three or four times off against films of AlN and GaN, and other entries were rougher."}, "notes": ["r is in Voigt's notation, with x along a and z along c. Symmetry gives the entries that aren't listed, and all change sign in the inverted crystal.", "Each largest value is over all polarisations of the light and directions of the field. The field's sense, which isn't given, is the one that makes r positive, and its parts' signs follow that.", "A field E changes the refractive index n by −n³rE/2.", "The tests that give the known error had no compound of Bi.", "The values leave out spin–orbit coupling.", "The remaining notes are on the crystal's structure and ground state.", "A real form can lie above another if it is made at high pressure or temperature. DFT can also misrank two forms, as r²SCAN puts rutile above anatase, and hcp Co above bcc.", "With spin–orbit coupling a gap in r²SCAN is usually too narrow, so it needn't be nearer the real one than the gap without."], "caution": "The crystal's structure or ground state is in some doubt; see the notes after the results.", "values": {"largest_r_pm_per_V": 7.13, "largest_n3r_pm_per_V": 42.7, "largest_n3r_over_the_permittivity_along_the_field_pm_per_V": 2.0, "of_the_largest_r": {"light_polarised": "along a", "field": "along a", "electrons_part_pm_per_V": 0.35, "ions_part_pm_per_V": 6.78, "clamped_permittivity_along_the_field": 21.4, "vibrations_that_give_most": [{"frequency_cm-1": 102, "part_pm_per_V": 4.25, "kinetic_energy": "56% on O, 30% on Bi and 14% on P"}]}, "r_pm_per_V": {"r11": -7.13, "r41": -0.07}, "electrons_parts_pm_per_V": {"r11": -0.35, "r41": 0.0}, "ions_parts_pm_per_V": {"r11": -6.78, "r41": -0.07}, "refractive_indices_for_light_polarised": {"across c": 1.815, "along c": 1.905}}, "structure": {"cell": {"a": 7.004, "c": 6.473}, "sites": [["Bi", "3a", 0.4847, 0, "1/3"], ["P", "3b", 0.4388, 0, "5/6"], ["O", "6c", 0.1231, 0.6237, 0.3268], ["O", "6c", 0.158, 0.3931, 0.0382]], "relaxed_in": "r²SCAN", "starting_structure": "a calculated one from the Materials Project"}, "ground_state": {"method": "r²SCAN", "program": "dft", "energy_above_hull_meV_per_atom": 10, "magnetic_order": "none"}, "notes_on_the_results": {"notes": ["The electrons' response keeps r²SCAN's own gap, which is about 5.1 eV on its k-mesh, though a mesh can miss the band edges. The cell is clamped, as above its acoustic resonances, so the part that a piezoelectric strain adds is left out.", "The product n³r is largest for about the same light and field as r.", "The ratio of n³r to the clamped permittivity along the field is largest for about the same light and field as r.", "The remaining notes are on the crystal's structure and ground state.", "The crystal lies 10 meV per atom above another structure of this formula, one from the Materials Project in space group P2_1/c.", "Without spin–orbit coupling, a wide gap in r²SCAN of an oxide of Bi is typically within about 10% of the measured edge of absorption."]}, "run_times": {"this_property": ["r²SCAN DFPT Raman tensors and χ⁽²⁾ with their ground state (18 atoms, 3×3×3 k-mesh, 4×4×4 k-mesh for the density and further k-points of its own for the field's response): 2.1 min on 16 vCPUs (Intel Xeon).", "r²SCAN DFPT Γ-point phonons, permittivity and Born charges with their ground state (18 atoms, 48 k-points, further k-points of its own for the field's response): 47 s on 16 vCPUs (AMD EPYC).", "Together these used 46 vCPU-minutes."]}}